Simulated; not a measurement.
{"formula": "Rb4Mg3H10", "space_group": "Cmce", "property": "point defect", "of": {"defect": "interstitial Rb"}, "method": {"name": "r²SCAN supercell at one k-point, searched from several starting structures in PBEsol, corrected for its size, and set against HSE06's band edges", "program": "VASP 6.6.1, with our DFT code for the band edges and the permittivity, and pydefect 0.10.1 for the correction"}, "notes": ["Charges from +1 to −1 were calculated, in a supercell of 102 atoms whose images lie 11.4 Å apart. There, at one mean-value k-point, away from Γ, VASP relaxed seven defect structures with PBEsol, and then, with r²SCAN, the best at each charge that the defect held. A relaxation stops, often at its first step in the second functional, once it is predicted to gain under 4 meV more in the first or 8 meV in the second, and that gain is counted. One that runs out of steps may have up to 50 meV left. The size correction (after Kumagai and Oba) uses a static permittivity of 6.8 to 10.8 by axis.", "Only its likeliest places were calculated, so a lower one may have been missed. Only the nearest neighbours are listed, so longer bonds may be left out. HSE06 often makes so wide a gap too narrow, by a few tenths of an eV or, in the widest, by over 2 eV, so levels may lie further from one edge or both than is given, and one just inside the true gap may be missed. The edges' error also passes into the formation energies of charged states, and of those with a shallow or localised carrier.", "The remaining notes are on the crystal's structure and ground state.", "The gap in r²SCAN is typically 20 to 30% too narrow, by our tests."], "caution": "Some of these results are doubtful; see the notes after them.", "values": {"host_band_gap_eV": 4.46, "stable_charges": [1, 0], "further_charges_may_be_stable": true, "transition_levels": [{"charges": "+1/0", "above_valence_band_eV": null, "below_conduction_band_eV": null}], "formation_energy_with_fermi_level_at_valence_band_top_eV": {"+1": -1.29, "0": null}, "formation_energy_with_fermi_level_in_mid_gap_eV": 0.94, "growth_for_these_energies": {"chemical_potentials_from_elements_at_0_K_eV": {"Rb": -0.05}, "in_equilibrium_with": ["elemental Mg", "solid Rb₂MgH₄ (structure by analogy)"]}, "unpaired_electrons": {"+1": 0, "0": 1}}, "structure": {"cell": {"a": 6.004, "b": 14.091, "c": 13.393}, "sites": [["Rb", "8f", 0, 0.04, 0.3611], ["Rb", "8f", 0, 0.243, 0.1042], ["Mg", "4a", 0, 0, 0], ["Mg", "8f", 0, 0.1239, 0.844], ["H", "8e", 0.25, 0.3856, 0.25], ["H", "8f", 0, 0.0252, 0.1447], ["H", "8f", 0, 0.2426, 0.3554], ["H", "16g", 0.2135, 0.0988, 0.9616]], "relaxed_in": "r²SCAN", "starting_structure": "a calculated one from the Materials Project"}, "ground_state": {"method": "r²SCAN", "program": "our DFT code", "energy_above_hull_meV_per_atom": 0, "magnetic_order": "none"}, "notes_on_the_results": {"notes": ["Aligned by the mean electrostatic potential, HSE06's valence-band top lies 0.39 eV below r²SCAN's, and its conduction-band bottom 0.12 eV above r²SCAN's, whose gap is 3.95 eV with the supercell's settings. Unless it is said below, a deep level stays put while those edges move, so its depth changes by that edge's shift.", "It isn't known whether the defect can turn negative.", "At a charge of +1, it has 5 H at 2.58 to 2.80 Å. At a charge of 0 the defect has the localised electron. 26% of its orbital is on one Rb, with 49% in all on four more Rb, up to 4.9 Å away. The first Rb's 5 bonds to H, of 2.58 to 2.80 Å, lengthen by between 0.02 and 0.07 Å.", "By these energies the crystal can't form from H₂ at 1000 K and 1 bar (−0.71 eV for H), so the growth that needs the least of that gas is taken, whether or not it is the best. From its element at 0 K, whatever else that would form, it costs 0.05 eV less.", "The following capture's numbers are only for information, and aren't settled, since the energy of one of its two charges isn't. At a charge of 0 the defect can capture a hole from the valence-band top, which frees 3.64 eV. The atoms then move, by 2.2 amu^½ Å in mass-weighted distance, and give 0.62 eV to phonons, so the emission peaks at 3.03 eV. Of that relaxation, 0.32 eV is the correction for the cell's size, mostly for the ions' polarisation beyond it. The motion and its forces are only those within the cell. By the forces that set off that motion, the phonons' mean energy is 87 meV, and so the Huang–Rhys factor is 7.1. That makes the band 0.54 eV wide at half its height in the cold, and 0.56 eV at 300 K. The two states' parabolas cross 3.7 eV up, which is the classical barrier to capture without light. Any error in HSE06's gap passes into these energies.", "At a charge of 0 the electron is loosely trapped. In our tests such ones came out up to 1.1 eV deeper than in HSE06, so that charge's energy and levels aren't settled.", "These numbers aren't settled, and are only for information. With the Fermi level at the valence-band top, the formation energy came out at 2.35 eV at a charge of 0. A localised carrier's energy is from an orbital of the distorted cell without it, and moves with its band edge from r²SCAN to HSE06. Counted from the valence-band top, the runs put the level (+1/0) at 3.64 eV.", "With the Fermi level less than 1.29 eV above the valence-band top its energy is below zero, so it would form until it had pushed the Fermi level back."], "on_the_method": {"known_error": "This sort of defect wasn't checked systematically, but donors' levels deeper than 0.1 eV were 0.4 eV from measured ones on average, and anion vacancies' 0.6 eV; formation energies were 0.5 eV off for Schottky and Frenkel pairs, nearly all in halides, and a like calculation of neutral oxygen vacancies was 0.8 eV off."}}, "run_times": {"this_property": ["Our DFT code, r²SCAN single point (34 atoms, 16 k-points): 17 s on 4 vCPUs (Intel Xeon).", "Our DFT code, HSE06 single point with band energies (34 atoms, 12 k-points, bands at 4 k-points): 3.0 min on 16 vCPUs (Intel Xeon).", "Our DFT code, r²SCAN single point with band energies (34 atoms, 40 k-points, bands at 4 k-points): 16 s on 16 vCPUs (Intel Xeon).", "Our DFT code, r²SCAN DFPT Γ-point phonons, permittivity and Born charges with their ground state (34 atoms, 16 k-points, further k-points of its own for the field's response): 1.7 min on 16 vCPUs (Intel Xeon).", "pydefect, finite-size charge corrections, 15 runs: 2 to 6 s each on 4 vCPUs, summing to 41 s.", "Its runs, timed or not, include those on the perfect crystal, and any on an element, but not those behind its hull of competing phases."]}}